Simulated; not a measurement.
{"material": "amorphous Y₀.₉Ta₀.₁O₁.₆ on monolayer MoSe₂", "family": "amorphous insulators on monolayer channels", "design": {"channel": "MoSe2", "host": "Y", "guest": "Ta", "share": 0.1, "nitrogen": 0}, "what": "one periodic stack of amorphous Y₀.₉Ta₀.₁O₁.₆ and monolayer MoSe₂, with two interfaces", "formula": "Mo12Ta4Y40H8O74Se24", "method": "A stack is periodic, with one perfect trigonal prismatic sheet of 12 formula units between the two faces of a film of the insulator. The film was melted and quenched alone by the learned potential PET-MAD, with every mass set to 25 u, and four hydrogens on each face, which extra anions balance (two H₂O in an oxide). Restraints kept it within 21 Å, the anions apart, and each hydrogen on an anion near its face. That potential, with D3's dispersion, laid the sheet on the film and set the stack's height. Then r²SCAN+rVV10 relaxed its atoms for up to about eight steps at Γ, and r²SCAN at one other k-point lined up the sheet and the film's middle by the potentials at their atoms. The insulator's edges are medians over 6 cells of the glass alone, which PET-MAD quenched and r²SCAN relaxed. They are from PBE0 with 1/ε∞ of exact exchange, in one snapshot of PET-MAD's zero-point and 300 K vibrations. The sheet is cut from the 2H crystal, as r²SCAN+rVV10 relaxes that. Its edges are the free sheet's in HSE06, each moved as spin–orbit coupling moves r²SCAN's. The code is our DFT code, but for the crystal, the spin–orbit shifts and the glass's ε∞, which are VASP's.", "check_against_measurements": {"summary": "This method failed its check, against 20 barriers for holes by photoemission on MoS₂ and WS₂ of one or more layers. A change of insulator was 1.31 eV off (root mean square), where 0.5 was allowed and predicting no change gives 1.28. The values were 1.0 eV off, and the worst, one each of TiO₂ and ZnO, 2.5 eV. Three changes of channel on silica were 0.95 eV off, against 0.57. Six conduction edges by internal photoemission were from 0.4 eV too low to 1.4 eV too high. These figures are from before hydrogen was tethered to the anions in the melt. The channel's gap, which the barrier for electrons subtracts, is unchecked, as are the density, the permittivity and the bonds.", "properties": {}}, "caveats": ["The barriers rest on the dipoles of the film's faces, which the potential and the assumed amount of hydrogen set, and the standard errors leave that out. The potential feels no long-range field, and nothing keeps a film unpolarised. So a stack's barriers are for the film's middle, between faces whose own can differ by 2 eV. An insulator that is grown on a sheet may meet it quite differently, and its screening of the sheet's gap isn't included.", "A stack has a gap if r²SCAN gives it over 0.3 eV at its one k-point. The others are averaged in, and the mean is unsound if they are the majority.", "By our own rule, a cell is partly crystallised if its cations' strongest Bragg peak is over half a perfect crystal's. Glassy ones have 0.15 to 0.4 of it, and some lie between.", "The hybrid's gaps of these glasses can miss those of real films by about 2 eV either way. Silica's is 9.9 eV against a measured 8.9 (Afanas'ev and Stesmans, 2000).", "The quick quench leaves defects in some films, such as molecules of water, or silicon with under four anions."], "this_stack": {"electron_barrier_ev": 2.881, "hole_barrier_ev": 1.051, "r2scan_gap_at_one_k_point_ev": 1.485}, "mean_of_all_stacks": {"electron_barrier_ev": 2.909, "hole_barrier_ev": 1.024, "percent_with_a_gap": 100.0}, "partly_crystallised": false, "strongest_bragg_peak_of_the_cations": 0.252, "closest_pair_across_without_hydrogen": {"atoms": "Se–O", "angstrom": 2.67}, "hydrogens_on_no_anion": 0, "oxygens_with_two_or_more_hydrogens": 0, "quench_ps": 14.4, "structure_from_learned_potential": {"lattice_angstrom": [[11.46, 0.0, 0.0], [-5.73, 9.924, 0.0], [0.0, 0.0, 24.685]], "sites_fractional": [["Mo", 0.1747, 0.6861, 0.061], ["Se", 0.8403, 0.3505, 0.9939], ["Se", 0.841, 0.349, 0.1274], ["Mo", 0.3412, 0.0177, 0.0616], ["Se", 0.0064, 0.6838, 0.9946], ["Se", 0.0081, 0.6836, 0.1292], ["Mo", 0.1753, 0.184, 0.0617], ["Se", 0.8396, 0.8467, 0.9952], ["Se", 0.8404, 0.8503, 0.1289], ["Mo", 0.3433, 0.5175, 0.0609], ["Se", 0.0075, 0.1844, 0.9952], ["Se", 0.0052, 0.1825, 0.1268], ["Mo", 0.508, 0.8519, 0.0603], ["Se", 0.1751, 0.518, 0.9939], ["Se", 0.1744, 0.5175, 0.1266], ["Mo", 0.5075, 0.3491, 0.0623], ["Se", 0.1737, 0.0167, 0.9948], ["Se", 0.1744, 0.0177, 0.1291], ["Mo", 0.6735, 0.6823, 0.0624], ["Se", 0.3419, 0.3492, 0.9945], ["Se", 0.3419, 0.3516, 0.1284], ["Mo", 0.839, 0.0154, 0.0609], ["Se", 0.5097, 0.6842, 0.9943], ["Se", 0.5077, 0.6862, 0.1276], ["Mo", 0.6737, 0.1827, 0.0611], ["Se", 0.3408, 0.8521, 0.9938], ["Se", 0.3414, 0.8512, 0.1278], ["Mo", 0.8411, 0.5166, 0.0621], ["Se", 0.5074, 0.1836, 0.9944], ["Se", 0.5082, 0.1831, 0.1291], ["Mo", 0.0079, 0.8498, 0.0622], ["Se", 0.6736, 0.5147, 0.9963], ["Se", 0.6735, 0.5166, 0.1298], ["Mo", 0.0064, 0.3502, 0.0606], ["Se", 0.6752, 0.0177, 0.993], ["Se", 0.6736, 0.0158, 0.1283], ["O", 0.3142, 0.0538, 0.3021], ["Ta", 0.0673, 0.3396, 0.7351], ["O", 0.7921, 0.9151, 0.7943], ["O", 0.2512, 0.2, 0.3919], ["Y", 0.9501, 0.3772, 0.4404], ["Y", 0.69, 0.4918, 0.4189], ["Y", 0.0636, 0.8119, 0.6234], ["Y", 0.1955, 0.5765, 0.5799], ["O", 0.221, 0.1721, 0.5536], ["O", 0.1754, 0.307, 0.2351], ["O", 0.9575, 0.339, 0.6734], ["O", 0.1431, 0.6001, 0.2782], ["O", 0.9811, 0.177, 0.6022], ["Y", 0.5179, 0.4877, 0.82], ["O", 0.7508, 0.2585, 0.4814], ["Y", 0.6257, 0.762, 0.4401], ["O", 0.6964, 0.1502, 0.6975], ["O", 0.8742, 0.542, 0.4742], ["Y", 0.5037, 0.4868, 0.5608], ["Y", 0.3456, 0.4201, 0.4182], ["O", 0.2951, 0.4592, 0.5637], ["O", 0.7702, 0.3646, 0.256], ["O", 0.0088, 0.8455, 0.7973], ["O", 0.4616, 0.3378, 0.2915], ["Y", 0.24, 0.8347, 0.2804], ["Y", 0.3646, 0.8332, 0.4638], ["Y", 0.698, 0.589, 0.675], ["O", 0.2875, 0.6268, 0.6629], ["O", 0.4344, 0.3491, 0.648], ["O", 0.5441, 0.3142, 0.8137], ["O", 0.3722, 0.6527, 0.4304], ["O", 0.2106, 0.8998, 0.4795], ["O", 0.3758, 0.5322, 0.8715], ["Y", 0.2409, 0.2126, 0.3007], ["Y", 0.6441, 0.9608, 0.746], ["O", 0.9438, 0.8014, 0.554], ["O", 0.448, 0.0699, 0.4406], ["Y", 0.0086, 0.1075, 0.409], ["O", 0.8216, 0.0129, 0.687], ["Y", 0.5349, 0.785, 0.5906], ["Y", 0.893, 0.1446, 0.8438], ["Y", 0.5593, 0.5519, 0.3014], ["O", 0.0144, 0.5942, 0.6132], ["O", 0.1268, 0.3352, 0.4413], ["O", 0.148, 0.7172, 0.7298], ["O", 0.3084, 0.472, 0.3278], ["Ta", 0.3645, 0.1861, 0.7708], ["O", 0.2771, 0.8178, 0.3682], ["O", 0.7548, 0.2505, 0.5978], ["Y", 0.3618, 0.1462, 0.5047], ["O", 0.356, 0.7634, 0.5482], ["O", 0.7068, 0.1157, 0.8107], ["O", 0.5868, 0.9401, 0.4681], ["O", 0.9565, 0.0172, 0.891], ["O", 0.2204, 0.4894, 0.7657], ["O", 0.2058, 0.084, 0.7252], ["O", 0.7745, 0.92, 0.3817], ["O", 0.738, 0.4297, 0.7054], ["O", 0.5773, 0.5916, 0.7452], ["O", 0.3462, 0.3421, 0.7708], ["Y", 0.1103, 0.2797, 0.5295], ["O", 0.6195, 0.0678, 0.3184], ["O", 0.909, 0.7269, 0.688], ["Y", 0.2565, 0.9982, 0.3908], ["O", 0.7257, 0.8156, 0.2813], ["O", 0.0091, 0.0746, 0.3166], ["O", 0.0295, 0.4279, 0.528], ["O", 0.6075, 0.7012, 0.5266], ["O", 0.1742, 0.7028, 0.8679], ["O", 0.4851, 0.1439, 0.5679], ["O", 0.5476, 0.627, 0.6343], ["Y", 0.8984, 0.9636, 0.5689], ["O", 0.4005, 0.8758, 0.7627], ["Y", 0.9726, 0.9589, 0.7286], ["O", 0.0291, 0.7687, 0.2949], ["O", 0.4839, 0.5803, 0.228], ["Y", 0.1749, 0.5087, 0.8503], ["Y", 0.6905, 0.2749, 0.7705], ["Y", 0.2296, 0.6054, 0.3621], ["O", 0.0196, 0.5284, 0.3793], ["Y", 0.959, 0.5422, 0.7013], ["Ta", 0.3306, 0.8012, 0.6925], ["Y", 0.7973, 0.0396, 0.3129], ["O", 0.6827, 0.4678, 0.5954], ["O", 0.033, 0.9816, 0.6407], ["Y", 0.3847, 0.5, 0.6966], ["Y", 0.9831, 0.771, 0.4722], ["O", 0.7651, 0.5835, 0.3318], ["Y", 0.5802, 0.2637, 0.6429], ["O", 0.659, 0.3095, 0.373], ["O", 0.389, 0.7687, 0.255], ["O", 0.8702, 0.1939, 0.3852], ["Y", 0.8505, 0.4522, 0.5536], ["O", 0.0134, 0.1763, 0.7697], ["Y", 0.8848, 0.8118, 0.3429], ["Y", 0.2877, 0.5346, 0.2423], ["O", 0.7028, 0.6158, 0.8721], ["Y", 0.6327, 0.0975, 0.5335], ["Y", 0.6509, 0.1233, 0.4052], ["Y", 0.5678, 0.2267, 0.2967], ["Y", 0.931, 0.5482, 0.304], ["Ta", 0.8256, 0.1549, 0.6428], ["O", 0.027, 0.33, 0.8794], ["O", 0.3036, 0.0593, 0.826], ["Y", 0.8587, 0.8229, 0.85], ["O", 0.4865, 0.1732, 0.7235], ["O", 0.7958, 0.7164, 0.4305], ["O", 0.548, 0.5637, 0.392], ["O", 0.0434, 0.9228, 0.4037], ["O", 0.5157, 0.8615, 0.6727], ["Y", 0.2023, 0.8501, 0.802], ["Y", 0.2185, 0.1837, 0.6411], ["O", 0.473, 0.3737, 0.4801], ["O", 0.281, 0.8935, 0.6452], ["O", 0.7163, 0.9976, 0.587], ["O", 0.9511, 0.4024, 0.7717], ["O", 0.1793, 0.3289, 0.6804], ["O", 0.9624, 0.0715, 0.4957], ["H", 0.7839, 0.3548, 0.2182], ["H", 0.7137, 0.792, 0.2433], ["H", 0.4856, 0.82, 0.2523], ["H", 0.0977, 0.2479, 0.2139], ["H", 0.0376, 0.0604, 0.9121], ["H", 0.7034, 0.5736, 0.906], ["H", 0.1804, 0.7323, 0.9049], ["H", 0.4087, 0.5614, 0.9078]]}, "structure_after_r2scan": {"lattice_angstrom": [[11.46, 0.0, 0.0], [-5.73, 9.924, 0.0], [0.0, 0.0, 24.685]], "sites_fractional": [["Mo", 0.1795, 0.6902, 0.0613], ["Se", 0.8463, 0.3558, 0.9933], ["Se", 0.8458, 0.3539, 0.1273], ["Mo", 0.3452, 0.0225, 0.0614], ["Se", 0.012, 0.689, 0.9945], ["Se", 0.0126, 0.6885, 0.1294], ["Mo", 0.1797, 0.1895, 0.0618], ["Se", 0.8448, 0.8521, 0.9947], ["Se", 0.8448, 0.8552, 0.129], ["Mo", 0.3482, 0.5235, 0.0611], ["Se", 0.0136, 0.1895, 0.9941], ["Se", 0.0103, 0.1867, 0.128], ["Mo", 0.5122, 0.8564, 0.0599], ["Se", 0.1795, 0.5226, 0.9939], ["Se", 0.179, 0.5222, 0.1273], ["Mo", 0.5127, 0.3551, 0.0617], ["Se", 0.178, 0.0221, 0.9942], ["Se", 0.1793, 0.0228, 0.1295], ["Mo", 0.6778, 0.6875, 0.0619], ["Se", 0.3465, 0.3555, 0.9939], ["Se", 0.3479, 0.3569, 0.1288], ["Mo", 0.8454, 0.0212, 0.0606], ["Se", 0.5139, 0.6895, 0.9935], ["Se", 0.5133, 0.6921, 0.1284], ["Mo", 0.6787, 0.1884, 0.0606], ["Se", 0.3444, 0.8564, 0.9933], ["Se", 0.3462, 0.8564, 0.1287], ["Mo", 0.8458, 0.5217, 0.0617], ["Se", 0.5116, 0.1886, 0.9938], ["Se", 0.513, 0.1883, 0.1289], ["Mo", 0.0125, 0.8552, 0.0621], ["Se", 0.679, 0.5209, 0.9949], ["Se", 0.6786, 0.5217, 0.1299], ["Mo", 0.0122, 0.3543, 0.0607], ["Se", 0.6801, 0.0229, 0.9927], ["Se", 0.6788, 0.0215, 0.128], ["O", 0.3272, 0.0597, 0.3012], ["Ta", 0.0928, 0.3116, 0.7371], ["O", 0.7466, 0.8856, 0.7849], ["O", 0.2605, 0.205, 0.3885], ["Y", 0.9709, 0.3828, 0.4414], ["Y", 0.7115, 0.5024, 0.4158], ["Y", 0.0408, 0.7946, 0.6343], ["Y", 0.1964, 0.5866, 0.578], ["O", 0.2327, 0.1709, 0.5662], ["O", 0.1825, 0.3055, 0.2303], ["O", 0.9729, 0.3189, 0.6808], ["O", 0.1486, 0.6003, 0.2734], ["O", 0.975, 0.1822, 0.598], ["Y", 0.4644, 0.4768, 0.8144], ["O", 0.7647, 0.2702, 0.4809], ["Y", 0.6325, 0.7633, 0.4377], ["O", 0.6835, 0.153, 0.6928], ["O", 0.8943, 0.5563, 0.4723], ["Y", 0.5137, 0.4857, 0.5606], ["Y", 0.3524, 0.4188, 0.4186], ["O", 0.3042, 0.4726, 0.5788], ["O", 0.783, 0.3642, 0.2565], ["O", 0.9712, 0.8391, 0.8059], ["O", 0.4739, 0.3421, 0.2873], ["Y", 0.2479, 0.842, 0.2807], ["Y", 0.3744, 0.8402, 0.4626], ["Y", 0.6845, 0.576, 0.6782], ["O", 0.2593, 0.6229, 0.6644], ["O", 0.4519, 0.3585, 0.6432], ["O", 0.5216, 0.3117, 0.814], ["O", 0.3849, 0.6609, 0.427], ["O", 0.2201, 0.9093, 0.4789], ["O", 0.3567, 0.5563, 0.8666], ["Y", 0.2522, 0.2173, 0.2991], ["Y", 0.6268, 0.9589, 0.7417], ["O", 0.9502, 0.8012, 0.5582], ["O", 0.4624, 0.0761, 0.4458], ["Y", 0.0225, 0.1119, 0.4106], ["O", 0.8119, 0.012, 0.6857], ["Y", 0.5447, 0.7899, 0.5842], ["Y", 0.8865, 0.1764, 0.841], ["Y", 0.5668, 0.5526, 0.3008], ["O", 0.0076, 0.5826, 0.616], ["O", 0.1395, 0.3317, 0.4473], ["O", 0.1231, 0.7196, 0.722], ["O", 0.3207, 0.4732, 0.3253], ["Ta", 0.3451, 0.1668, 0.7829], ["O", 0.2853, 0.8271, 0.3681], ["O", 0.7652, 0.2581, 0.5964], ["Y", 0.3557, 0.137, 0.5103], ["O", 0.362, 0.7697, 0.5462], ["O", 0.693, 0.1193, 0.806], ["O", 0.5976, 0.9429, 0.4685], ["O", 0.9026, 0.0172, 0.8889], ["O", 0.2379, 0.4794, 0.7605], ["O", 0.1887, 0.0328, 0.7394], ["O", 0.7919, 0.9272, 0.3831], ["O", 0.7549, 0.4306, 0.7076], ["O", 0.5325, 0.5534, 0.7371], ["O", 0.2849, 0.2898, 0.7891], ["Y", 0.1326, 0.2829, 0.5373], ["O", 0.6306, 0.0722, 0.3197], ["O", 0.8783, 0.743, 0.6914], ["Y", 0.2714, 0.0093, 0.3916], ["O", 0.7324, 0.8179, 0.2832], ["O", 0.0217, 0.0897, 0.3149], ["O", 0.0417, 0.4314, 0.5284], ["O", 0.6035, 0.6915, 0.5211], ["O", 0.1325, 0.69, 0.858], ["O", 0.4893, 0.1422, 0.5707], ["O", 0.5605, 0.6383, 0.6304], ["Y", 0.9162, 0.9713, 0.5734], ["O", 0.3822, 0.8756, 0.7578], ["Y", 0.9465, 0.9447, 0.7303], ["O", 0.039, 0.7702, 0.2948], ["O", 0.4916, 0.5816, 0.2256], ["Y", 0.1479, 0.5077, 0.8418], ["Y", 0.6588, 0.2666, 0.7678], ["Y", 0.2521, 0.62, 0.3572], ["O", 0.0401, 0.5276, 0.3767], ["Y", 0.9731, 0.5097, 0.7026], ["Ta", 0.318, 0.8072, 0.6885], ["Y", 0.8088, 0.0443, 0.3151], ["O", 0.692, 0.4699, 0.5937], ["O", 0.0425, 0.9882, 0.6453], ["Y", 0.3711, 0.498, 0.6756], ["Y", 0.9929, 0.7865, 0.4745], ["O", 0.7765, 0.5859, 0.3308], ["Y", 0.5943, 0.269, 0.6413], ["O", 0.6641, 0.3119, 0.3722], ["O", 0.3958, 0.7608, 0.2693], ["O", 0.8815, 0.1975, 0.3878], ["Y", 0.8576, 0.4564, 0.551], ["O", 0.0044, 0.1513, 0.7759], ["Y", 0.8958, 0.8146, 0.3428], ["Y", 0.293, 0.5318, 0.2412], ["O", 0.6531, 0.6011, 0.8668], ["Y", 0.6393, 0.1047, 0.5317], ["Y", 0.6631, 0.1322, 0.4059], ["Y", 0.5777, 0.2292, 0.2958], ["Y", 0.9448, 0.5492, 0.3036], ["Ta", 0.8266, 0.1552, 0.6417], ["O", 0.0199, 0.343, 0.8883], ["O", 0.302, 0.0403, 0.8367], ["Y", 0.8075, 0.8153, 0.8496], ["O", 0.4596, 0.1805, 0.7202], ["O", 0.8082, 0.7235, 0.4283], ["O", 0.5578, 0.5599, 0.3921], ["O", 0.0574, 0.9295, 0.4014], ["O", 0.4973, 0.8568, 0.6665], ["Y", 0.1648, 0.8516, 0.7958], ["Y", 0.2593, 0.1438, 0.6519], ["O", 0.4478, 0.3602, 0.4849], ["O", 0.2678, 0.9093, 0.6449], ["O", 0.7201, 0.0006, 0.585], ["O", 0.9809, 0.386, 0.7797], ["O", 0.1904, 0.2846, 0.6823], ["O", 0.9956, 0.0673, 0.4981], ["H", 0.8035, 0.3491, 0.2202], ["H", 0.7111, 0.7937, 0.2455], ["H", 0.4924, 0.8175, 0.2674], ["H", 0.0861, 0.2493, 0.2327], ["H", 0.9949, 0.056, 0.9006], ["H", 0.6719, 0.5422, 0.8883], ["H", 0.1118, 0.7054, 0.8942], ["H", 0.3961, 0.5924, 0.9014]]}, "definitions": "The barrier for holes is the channel's valence edge less the insulator's, and that for electrons is the insulator's conduction edge less the channel's. By our own rule, the glass's valence edge passes over one filled level for every 20 anions, which in oxides usually puts it 0.2 to 0.7 eV under the highest, and with nitrogen can put it further. Its conduction edge passes over up to as many empty levels that are spread over fewer than ten atoms.", "run_times": ["r²SCAN and HSE06 on the channel in our DFT code, 2 runs (3 to 12 atoms): 10 to 58 s each on 16 vCPUs (AMD EPYC).", "melt, quench and vibrations of the glass with PET-MAD, 6 runs (99 atoms): 1,136 to 1,350 s each on 4 vCPUs (AMD EPYC, Intel Xeon).", "r²SCAN relaxation of the glass in our DFT code, 6 runs (99 atoms): 85 to 481 s each on 16 vCPUs (AMD EPYC, Intel Xeon).", "levels of the glass in our DFT code, once with HSE06 and twice with dielectric-dependent PBE0, 6 runs (99 atoms): 173 to 335 s each on 16 vCPUs (AMD EPYC).", "melt and quench of the film with PET-MAD, 16 runs (126 atoms): 772 to 1,404 s each on 4 vCPUs (AMD EPYC, Intel Xeon).", "relaxation of the sheet on the film with PET-MAD and D3, 16 runs (162 atoms): 324 to 1,175 s each on 4 vCPUs (AMD EPYC, Intel Xeon).", "r²SCAN+rVV10 relaxation of the stack in our DFT code, 16 runs (162 atoms): 83 to 150 s each on 16 vCPUs (AMD EPYC)."]}